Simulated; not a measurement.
{"subject": "Diffusion of one Zr adatom on monolayer WS₂", "series": ["Adatoms on monolayer WS₂, in which the adatom changes", "Zr adatoms on free-standing monolayers, in which the monolayer changes"], "substrate": "The cell has W₁₆S₃₂ and one adatom, in 12.68 × 12.68 Å at 60°, and is 18.6 Å high. The sheet is free-standing, with no atom held, and its unstrained r²SCAN+rVV10 lattice constant is 3.170 Å. The clean slab was relaxed in each semilocal method, also from one random shake, which found nothing lower by over 0.02 eV.", "method": {"r²SCAN+rVV10": "Plane-wave PAW in the DFT code, with a cutoff of 450 eV (the middle of a smooth one), 2 × 2 k-points centred on Γ, Gaussian smearing of 0.01 eV extrapolated to zero, and a dipole correction. Spin is collinear, with a free moment. Each site and saddle is converged to 0.03 eV/Å on DFT's own forces, and each saddle's DFT curvature along its path is negative or nearly zero, unless a doubt says otherwise. Forces had an SCF tolerance of 1e-6 eV an atom, which is looser than the default. Each energy had the default, and the program's search for lower electronic states.", "rev-vdW-DF2": "Converged in the same way at its own lattice constant (+0.1%), with a cutoff of 420 eV. Its points began at r²SCAN+rVV10's, and it had no search of its own for other sites or paths.", "PBEsol": "Converged in the same way at its own lattice constant (-0.8%), with a cutoff of 420 eV. Its points began at r²SCAN+rVV10's, and it had no search of its own for other sites or paths.", "HSE06+D3(BJ)": "Single points on r²SCAN+rVV10's structures, at 420 eV, with the search for lower electronic states. D3 has its published weights, under which its coefficients can jump along a path, so the barriers are HSE06's without it. Only each route's highest saddle was repeated.", "search": "The learned potential PET-MAD-S v1.6.0, corrected to this case's 44 r²SCAN+rVV10 points, proposed the structures. From 6 unlike places it found 3 sites and traced 3 paths between sites. Exchange with the surface's atoms isn't covered. Every energy here is DFT's, but which sites a saddle joins, and the stability of each point in other directions, rest on that corrected potential.", "left_out": "The energies have no zero-point or thermal part, and no spin–orbit coupling. The cell is neutral, and the surface has no defects but those named."}, "known_errors": ["Against 87 measured barriers on flat faces, mostly of metals, r²SCAN+rVV10's median error is 26% (0.08 eV), more often too high than too low, which misses our mark of 20%. Between cases that share an adatom or a substrate and differ by over 0.1 eV, it has the right order in 169 of 186 pairs, with a mean error of 47% of the mean difference. The measurements have errors too, and those of different laboratories sometimes differ severalfold. Only 9 of them aren't on metals (Ge(001), Si(001), TiO2(110), graphene), and there the median error is 31% (0.09 eV), or 26% in PBEsol.", "Against 26 measured adsorption energies of metal atoms, nearly all on metals, r²SCAN+rVV10's median error is 26% (0.53 eV; always guessing the measured median gives 15%), and it binds too strongly in 21. That misses our mark of 10%.", "A harder search from other starts, begun on another potential, was made for 10 random cases of this sort. It changed 1 of 8 barriers by over 0.03 eV (+0.03 eV), and 1 more had a value in only one of the searches. Rearranged structures are only met by chance, and it met one over 0.1 eV below the usual search's lowest in none of those cases. In one its lowest site was 0.4 eV (15%) higher.", "In 5 random cases on sheets, a wider cell changed barriers by a mean of 0.01 eV (2% of their mean size) and at most 0.02 eV, and adsorption energies by a mean of 0.03 eV (1% of their mean size) and at most 0.08 eV. In 1 case the larger cell gave no barrier."], "meanings": "An adsorption energy is from the clean slab and the free atom, and is negative where the atom binds. A barrier for hopping is the highest saddle on the lowest route that was found from the adatom's lowest site to a copy of it, less that site's energy. A structure counts as rearranged, and not as a site, if an atom of the slab has left its place, or if the adatom lies over 2 Å below where it would touch the slab from above (by covalent radii).", "doubts": ["Some of these results are doubtful; see the notes after them."], "energies_eV": {"barrier for hopping, in the easiest direction": {"r²SCAN+rVV10": 0.481, "HSE06": 0.507}, "adsorption energy": {"r²SCAN+rVV10": -2.21, "HSE06+D3(BJ)": -2.488}, "adsorption energy in the rearranged structure": {"r²SCAN+rVV10": -3.842}}, "agreement_between_methods": ["The barrier for hopping spans 0.217 eV among these 4 methods, or 38% of their mean size.", "The adsorption energy spans 0.617 eV among these 4 methods, or 25% of their mean size.", "They agree on the sign of each energy that more than one of them gives."], "rates_per_second": {"about": "At 25, 100, 250 and 400 °C, for crossing one copy of that saddle from the site that its barrier counts from, by transition-state theory with no tunnelling or recrossing. Every method takes r²SCAN+rVV10's prefactors, which treat the adatom alone, on a held slab, as a quantum harmonic oscillator. The prefactors haven't been checked against measurements, and an error of 0.1 eV in a barrier changes a rate 49-fold at 25 °C and 5.6-fold at 400 °C.", "hopping, in the easiest direction": {"prefactor": "1.2e13, 1.1e13, 1.1e13, 1.1e13 (from vibrations of 3.1, 3.7 and 4.9 THz at the site, and 1.3 and 3.8 THz across the saddle)", "r²SCAN+rVV10": "8.5e4, 3.6e6, 2.6e8, 2.8e9", "rev-vdW-DF2": "1.3e3, 1.3e5, 2.4e7, 4.4e8", "PBEsol": "1.8e1, 4.3e3, 2.1e6, 6.7e7", "HSE06": "3.1e4, 1.6e6, 1.5e8, 1.8e9", "fastest_over_slowest": "4.7e3, 8.5e2, 1.2e2, 42"}}, "routes_in_r²SCAN+rVV10": {"barrier for hopping, in the easiest direction": "Routes of this height span the whole plane. On the corrected potential one of them has 2 moves, of 1.8 and 1.9 Å, and advances by (-1.6, 2.7) Å."}, "sites_and_saddles_in_r²SCAN+rVV10": {"lowest site": {"place": "the site above W", "nearest_neighbours_A": "1 S at 2.48, 1 S at 2.49, 1 S at 2.55, 1 W at 3.22", "height_over_the_clean_slab's_outermost_atom_A": 1.69, "most_displaced_atom_of_the_slab": "S, by 0.11 Å", "adatom's_Bader_charge_e": 1.06, "adatom's_Hirshfeld_moment_muB": 2.14, "cell's_moment_muB": 4.0, "highest_filled_and_lowest_empty_level_at_the_sampled_k_points_from_the_vacuum_eV": {"r²SCAN+rVV10": [-3.69, -3.38], "HSE06+D3(BJ)": [-3.64, -3.02]}, "atoms_around_the_adatom_A": "Zr 0.00 0.00 0.00; S 0.09 -1.87 -1.62; S -1.58 1.02 -1.63; S 1.67 0.98 -1.65; W 0.05 0.03 -3.22; S -3.10 -1.78 -1.68; S 3.25 -1.80 -1.69; S 0.06 3.72 -1.69"}, "saddle of the hop": {"energy_over_the_lowest_site_eV": 0.481, "place": "0.7 Å from a hexagon's centre", "nearest_neighbours_A": "1 S at 2.60, 1 S at 2.61", "height_over_the_clean_slab's_outermost_atom_A": 2.08, "most_displaced_atom_of_the_slab": "W, by 0.06 Å", "adatom's_Bader_charge_e": 0.74, "adatom's_Hirshfeld_moment_muB": 2.78, "cell's_moment_muB": 4.0, "highest_filled_and_lowest_empty_level_at_the_sampled_k_points_from_the_vacuum_eV": {"r²SCAN+rVV10": [-3.92, -3.34], "HSE06+D3(BJ)": [-3.87, -3.11]}, "adatom's_rough_share_of_the_motion_along_the_path": 0.97, "atoms_around_the_adatom_A": "Zr 0.00 0.00 0.00; S -0.96 -1.22 -2.09; S 0.59 1.45 -2.09; S 2.16 -1.24 -2.06; S -2.56 1.48 -2.07; W -1.01 0.59 -3.69"}, "other site 1": {"energy_over_the_lowest_site_eV": 0.338, "place": "a hexagon's centre", "nearest_neighbours_A": "3 S at 2.31, 3 W at 3.28", "height_over_the_clean_slab's_outermost_atom_A": 1.24, "most_displaced_atom_of_the_slab": "S, by 0.26 Å", "adatom's_Bader_charge_e": 1.52, "adatom's_Hirshfeld_moment_muB": 0.0, "highest_filled_and_lowest_empty_level_at_the_sampled_k_points_from_the_vacuum_eV": {"r²SCAN+rVV10": [-3.94, -3.41]}, "atoms_around_the_adatom_A": "Zr 0.00 0.00 0.00; S 0.00 2.04 -1.08; S 1.77 -1.02 -1.08; S -1.76 -1.02 -1.10; W 1.55 0.89 -2.75; W -1.55 0.89 -2.75; W 0.00 -1.79 -2.75; S 3.18 1.83 -1.24; S -3.18 1.83 -1.24; S 0.00 -3.67 -1.24"}, "other site 2": {"energy_over_the_lowest_site_eV": 0.449, "place": "a hexagon's centre", "nearest_neighbours_A": "3 S at 2.71", "height_over_the_clean_slab's_outermost_atom_A": 2.04, "most_displaced_atom_of_the_slab": "S, by 0.05 Å", "adatom's_Bader_charge_e": 0.75, "adatom's_Hirshfeld_moment_muB": 2.76, "cell's_moment_muB": 4.0, "highest_filled_and_lowest_empty_level_at_the_sampled_k_points_from_the_vacuum_eV": {"r²SCAN+rVV10": [-3.89, -3.33]}, "atoms_around_the_adatom_A": "Zr 0.00 0.00 0.00; S 1.54 -0.89 -2.04; S -1.54 -0.89 -2.04; S 0.00 1.78 -2.04; W 0.00 -1.84 -3.64; W -1.60 0.92 -3.64; W 1.60 0.92 -3.64; S 0.00 -3.65 -2.04; S -3.16 1.83 -2.04; S 3.16 1.83 -2.04"}, "rearranged structure": {"energy_over_the_lowest_site_eV": -1.632, "nearest_neighbours_A": "1 S at 2.23, 2 S at 2.64, 2 W at 2.90", "height_over_the_clean_slab's_outermost_atom_A": 0.72, "most_displaced_atom_of_the_slab": "S, by 2.50 Å, with its neighbours 1 Zr at 2.23 Å", "adatom's_Bader_charge_e": 1.74, "adatom's_Hirshfeld_moment_muB": 0.0, "highest_filled_and_lowest_empty_level_at_the_sampled_k_points_from_the_vacuum_eV": {"r²SCAN+rVV10": [-5.64, -5.0]}, "atoms_around_the_adatom_A": "Zr 0.00 0.00 0.00; S 1.29 -0.74 1.66; S -0.91 2.36 -0.77; S -2.50 -0.39 -0.77; W 0.70 1.46 -2.41; W -0.91 -1.34 -2.41; S 2.22 2.34 -0.77; S -0.91 -3.09 -0.77; W 2.13 -1.23 -2.33; W -2.52 1.45 -2.35; S 3.74 -0.36 -0.78; S 2.18 -3.06 -0.78; S 0.62 -0.36 -3.96"}}, "clean_surface": {"band_edges_on_a_Γ_centred_3x3_mesh_from_the_vacuum_eV": {"r²SCAN+rVV10": [-5.95, -3.98], "HSE06+D3(BJ)": [-6.12, -3.79]}, "the_same_at_the_k_points_of_the_adatom's_runs,_which_can_miss_the_edges": {"r²SCAN+rVV10": [-5.98, -3.7], "HSE06+D3(BJ)": [-6.19, -3.47]}}, "free_atom": {"moment_muB": {"r²SCAN+rVV10": 4.0, "rev-vdW-DF2": 2.0, "PBEsol": 4.0, "HSE06+D3(BJ)": 4.0}, "note": "Each is that method's lowest state, while the real atom has 2 unpaired electrons (by ASE's table)."}, "notes_on_the_results": {"doubts": ["The search met a structure in which the atom has gone beneath the surface, or displaced or reacted with its atoms, and which is 1.63 eV lower in r²SCAN+rVV10. So any barriers are those of a metastable adatom, and the barrier to that structure, which wasn't calculated, may be lower.", "For the saddle of the hop, the program warned in HSE06+D3(BJ) that D3's coefficients switch near this geometry, which affects the adsorption energy."]}, "run_times": ["r²SCAN+rVV10 scan of a sheet's lattice constant in the DFT code (3 atoms): 13 s on 8 vCPUs (AMD EPYC).", "r²SCAN+rVV10 relaxation of a clean slab (48 atoms): 66 s on 16 vCPUs (AMD EPYC).", "search for sites and paths on the learned potential PET-MAD-S v1.6.0 (49 atoms): 504 s on 8 vCPUs (AMD EPYC).", "r²SCAN+rVV10 single points that steer the search in the DFT code, 6 runs (49 atoms): 11 to 26 s each on one H100.", "search for sites and paths on the learned potential PET-MAD-S v1.6.0, corrected to the DFT points so far, 6 runs (49 atoms): 164 to 788 s each on 8 vCPUs (AMD EPYC).", "r²SCAN+rVV10 points that settle a minimum, and its search for lower states, in the DFT code, 4 runs (49 atoms): 35 to 81 s each on one H100.", "r²SCAN+rVV10 points that settle a saddle, and its search for lower states, in the DFT code (49 atoms): 72 s on one H100.", "r²SCAN+rVV10 single point of a clean slab, with the search for lower states, in the DFT code (48 atoms): 67 s on 16 vCPUs (AMD EPYC).", "r²SCAN+rVV10 states of a free atom in the DFT code (1 atoms): 291 s on 8 vCPUs (AMD EPYC).", "r²SCAN+rVV10 single point of a clean slab, for its band edges, in the DFT code (48 atoms): 16 s on 32 vCPUs (Intel Xeon).", "r²SCAN+rVV10 single points for the adatom's vibrations in the DFT code, 2 runs (49 atoms): 21 s each on one H100.", "rev-vdW-DF2 scan of a sheet's lattice constant in the DFT code (3 atoms): 23 s on 8 vCPUs (AMD EPYC).", "rev-vdW-DF2 relaxation of a clean slab, 2 runs (48 atoms): 11 to 73 s each on 16 vCPUs (AMD EPYC, Intel Xeon 6975P-C).", "rev-vdW-DF2 single point of a clean slab, with the search for lower states, in the DFT code (48 atoms): 62 s on 16 vCPUs (Intel Xeon).", "rev-vdW-DF2 states of a free atom in the DFT code (1 atoms): 60 s on 8 vCPUs (AMD EPYC).", "rev-vdW-DF2 points that settle a minimum, and its search for lower states, in the DFT code (49 atoms): 60 s on one H100.", "rev-vdW-DF2 points that settle a saddle, and its search for lower states, in the DFT code (49 atoms): 48 s on one H100.", "PBEsol scan of a sheet's lattice constant in the DFT code (3 atoms): 12 s on 8 vCPUs (AMD EPYC).", "PBEsol relaxation of a clean slab, 2 runs (48 atoms): 9 to 92 s each on 16 vCPUs (AMD EPYC, Intel Xeon).", "PBEsol single point of a clean slab, with the search for lower states, in the DFT code (48 atoms): 34 s on 16 vCPUs (AMD EPYC).", "PBEsol states of a free atom in the DFT code (1 atoms): 100 s on 8 vCPUs (AMD EPYC).", "PBEsol points that settle a minimum, and its search for lower states, in the DFT code (49 atoms): 52 s on one H100.", "PBEsol points that settle a saddle, and its search for lower states, in the DFT code (49 atoms): 36 s on one H100.", "HSE06+D3(BJ) single point of a clean slab, with the search for lower states, in the DFT code (48 atoms): 701 s on 32 vCPUs (AMD EPYC 9755).", "HSE06+D3(BJ) states of a free atom in the DFT code (1 atoms): 517 s on 8 vCPUs (AMD EPYC).", "HSE06+D3(BJ) single point of a clean slab, for its band edges, in the DFT code (48 atoms): 32 s on 32 vCPUs (Intel Xeon).", "HSE06+D3(BJ) single points, with the search for lower states, in the DFT code (49 atoms): 91 s on one H100."]}